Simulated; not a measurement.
{"formula": "Bi4Se2S", "space_group": "R-3m", "property": "electron–phonon coupling and superconductivity", "method": {"name": "An attempt at harmonic phonons and their coupling to the electrons by linear response in r²SCAN, without spin–orbit coupling, and then at the isotropic Eliashberg equations, with an assumed μ* of 0.13, the conventional value (arXiv:cond-mat/9604124), which we take at the phonons' root mean square energy", "program": "dft", "known_error": "In our tests on 39 superconductors it gave 0.3 to 5.5 times the measured transition temperature, and typically 1.3 times, on 20 its λ was typically 1.5 times the value inferred from experiment, and a few metals that hardly superconduct, or don't, got transitions of up to 12 K. Those runs had passed the checks that this one failed."}, "notes": ["The DFT code relaxed the crystal again in r²SCAN, where its volume is 4.0% larger and its cell's proportions change by 4%. Linear response gave its harmonic phonons and their coupling to the electrons, on a mesh that stands for a supercell 17 Å wide. The electrons' smearing of 0.4 eV, with which the phonons were calculated, can hide a weak charge-density wave. For the sums over the Fermi surface, the phonons and their coupling were interpolated onto a much denser mesh.", "Spin–orbit coupling is left out, which may matter with Bi.", "The second relaxation and the linear response have no dispersion forces."], "caution": "Some of these results are doubtful; see the notes after them.", "values": {"electron_phonon_coupling_lambda": null, "superconducting_temperature_K": null}, "structure": {"cell": {"a": 4.229, "c": 40.574}, "sites": [["Bi", "6c", 0, 0, 0.1452], ["Bi", "6c", 0, 0, 0.2907], ["Se", "6c", 0, 0, 0.4136], ["S", "3a", 0, 0, 0]], "relaxed_in": "r²SCAN+rVV10", "starting_structure": "a calculated one, made by putting other elements into a structure from the Materials Project or the Crystallography Open Database and relaxing it with the learned potential PET-OMat"}, "ground_state": {"method": "r²SCAN+rVV10", "program": "dft", "energy_above_hull_meV_per_atom": 11, "magnetic_order": "none"}, "notes_on_the_results": {"notes": ["No value is given. It is a semimetal or a poor metal, with a plasma energy of 1.2 eV in r²SCAN, whose few carriers depend too much on the functional and the mesh.", "λ isn't converged: on half as many points along each axis of the mesh for the Fermi surface, it differs by 38%. The run's numbers follow all the same. They may be far off.", "Coupling: λ = 0.22, with 0.09 states per eV per atom at r²SCAN's Fermi level. The phonons that couple have a logarithmic mean of 6.3 meV and a root mean square of 11.1 meV, so λ⟨ω²⟩ = 27 meV². That product goes inversely as the mass of the atoms that move, so it weighs light atoms most, and compares the strength of scattering only between crystals of like masses. The highest phonon is 26.8 meV.", "Phonons under 13.3 meV give half of λ. By wavevector, the 2% of the zone that couples most strongly gives half. The three lowest of the 21 branches give 30%. By the atoms that move, Bi gives 0.20, Se gives 0.02 and S gives 0.00.", "Transition: the isotropic Eliashberg equations give none down to 0.1 K with an assumed repulsion of μ* = 0.13, or even 0.10.", "The coupling makes the electrons 1 + λ = 1.22 times as heavy, and with that their heat capacity over the temperature is γ = 1.87 mJ/(mol K²) per formula unit. The bands alone give a plasma energy of E = 1.2 eV and a Fermi speed of v = 0.41 × 10⁶ m/s, in the mean over directions. With no isotropic transition, no gap, penetration depth or coherence length is given.", "With an eighth of the points on the mesh for the Fermi surface, λ comes out 38% lower. That is usually mostly the coarser mesh's own error, and no error bar. The full mesh's density of states is within 3% of the converged one. The phonons' own mesh wasn't refined. At q = (0, 0, 1.5) and q = (0.5, 0, 0.5) in the reciprocal axes of the cell that is given, where a distortion would double the primitive cell, the phonons are merely interpolated, so an instability there could be missed. The usual correction of the interpolated phonons, from a finer mesh of k-points, couldn't be had, so they are interpolated plainly, which can put λ a fifth or more off.", "The remaining notes are on the crystal's structure and ground state.", "The ground state's bands, in r²SCAN+rVV10, touch or overlap only slightly, and that functional can close a real gap."]}, "run_times": {"this_property": ["r²SCAN single point (7 atoms, 64 k-points): 5 s on 4 vCPUs (Intel Xeon Platinum 8488C).", "r²SCAN relaxation, 3 runs (7 atoms): from 19 s (98 k-points, 6 steps) to 24 s (196 k-points, 7 steps) on 4 vCPUs (Intel Xeon), summing to 62 s.", "r²SCAN DFPT electron–phonon coupling with its ground state, Boltzmann resistivity and Eliashberg equations (7 atoms, 128 k-points, 16-point q-mesh, 3,456-point fine k- and q-mesh): 61 min on 60 vCPUs (Intel Xeon).", "Together these used 61 vCPU-hours."]}}